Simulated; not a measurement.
{"series": "Core levels of the products of the adsorption of H2O2 on monoclinic ZrO₂(-111)", "what_changes": "how the surface is ended", "about": "These values are gathered from the members' own records, and the series may have further members that aren't given here. A pair of members is compared in the methods that have both. The methods disagree on it if two put it in opposite orders, each by more than any stated margin, and it's otherwise too close to tell if one is within that margin. Signs are counted likewise. A percentage is null where the mean size is within the margin. Agreement between methods doesn't show that they're right.", "quantities": [{"quantity": "O 1s binding energy from the clean face's vacuum level, in eV", "methods_and_checks": ["Plane-wave PAW DFT in VASP 6.6.1, as the difference of total energies with and without a core hole, corrected on a surface for the hole's periodic images. Each functional takes the same structure, which r²SCAN+rVV10 in our DFT code relaxed, mostly from a learned potential's proposal. Each element's binding energies are tied to one measured line, so the functionals' agreement on their size shows little, and it's their changes between members that test them. The runs have a frozen core, and on our test molecules r²SCAN's 2p shifts of Al, Si, P and S were on average 6 to 7% larger than all-electron PySCF's, by up to 0.6 eV, and some metals' were off by as large a share or more. A small shift whose initial- and final-state parts nearly cancel can be off by a larger one. A member with unlike atoms of an element gives the sort that its note names. Unless the quantity names an element, that atom can be of another element from one member to the next, as the one that binds comes first. Outside metals each face has its own zero, its vacuum level, so a change of binding energy between faces includes that of their potentials, and spectra wouldn't show it as it stands. Members can differ in their site and coverage, and their own records have the known errors."], "members": [{"member": "bare monoclinic ZrO₂(-111)", "note": "1s of O in HO2, bonded to O, and to 2 Zr of the surface; its own record has a doubt; its sort is unchecked against measurements. Its energy was slow to settle, probably as electrons drifted into a level that the hole pulls down, so every functional's value may include some or all of that transfer.", "r²SCAN": 537.18, "HSE06": 537.32, "PBEsol": 537.28}, {"member": "hydroxylated monoclinic ZrO₂(-111), with 4.5 bridging OH per nm²", "note": "1s of O in HO2, bonded to O, and to 2 Zr of the surface; its own record has a doubt; its sort is unchecked against measurements. Its energy was slow to settle, probably as electrons drifted into a level that the hole pulls down, so every functional's value may include some or all of that transfer.", "r²SCAN": 536.9, "HSE06": 537.02, "PBEsol": 536.99}], "agreement": {"margin": 0.1, "all methods": {"on_each_member's_sign": {"agree": 2, "disagree": 0}, "on_each_pair's_order": {"agree": 1, "disagree": 0}}, "HSE06 against r²SCAN": {"on_each_member's_sign": {"agree": 2, "disagree": 0}, "on_each_pair's_order": {"agree": 1, "disagree": 0}, "mean_difference": 0.13, "mean_absolute_difference_as_percent_of_the_mean_size": 0.0, "mean_absolute_difference_in_changes_between_members_as_percent_of_their_mean_size": 7.1}, "PBEsol against r²SCAN": {"on_each_member's_sign": {"agree": 2, "disagree": 0}, "on_each_pair's_order": {"agree": 1, "disagree": 0}, "mean_difference": 0.095, "mean_absolute_difference_as_percent_of_the_mean_size": 0.0, "mean_absolute_difference_in_changes_between_members_as_percent_of_their_mean_size": 3.6}}}, {"quantity": "shift from free H2O2's O bonded to H and O, in eV", "methods_and_checks": ["Plane-wave PAW DFT in VASP 6.6.1, as the difference of total energies with and without a core hole, corrected on a surface for the hole's periodic images. Each functional takes the same structure, which r²SCAN+rVV10 in our DFT code relaxed, mostly from a learned potential's proposal. Each element's binding energies are tied to one measured line, so the functionals' agreement on their size shows little, and it's their changes between members that test them. The runs have a frozen core, and on our test molecules r²SCAN's 2p shifts of Al, Si, P and S were on average 6 to 7% larger than all-electron PySCF's, by up to 0.6 eV, and some metals' were off by as large a share or more. A small shift whose initial- and final-state parts nearly cancel can be off by a larger one. A member with unlike atoms of an element gives the sort that its note names. Unless the quantity names an element, that atom can be of another element from one member to the next, as the one that binds comes first. Outside metals each face has its own zero, its vacuum level, so a change of binding energy between faces includes that of their potentials, and spectra wouldn't show it as it stands. Members can differ in their site and coverage, and their own records have the known errors."], "members": [{"member": "bare monoclinic ZrO₂(-111)", "note": "1s of O in HO2, bonded to O, and to 2 Zr of the surface; counted from free H2O2's O bonded to H and O; its own record has a doubt; its sort is unchecked against measurements. Its energy was slow to settle, probably as electrons drifted into a level that the hole pulls down, so every functional's value may include some or all of that transfer.", "r²SCAN": -3.69, "HSE06": -3.57, "PBEsol": -3.69}, {"member": "hydroxylated monoclinic ZrO₂(-111), with 4.5 bridging OH per nm²", "note": "1s of O in HO2, bonded to O, and to 2 Zr of the surface; counted from free H2O2's O bonded to H and O; its own record has a doubt; its sort is unchecked against measurements. Its energy was slow to settle, probably as electrons drifted into a level that the hole pulls down, so every functional's value may include some or all of that transfer.", "r²SCAN": -3.97, "HSE06": -3.88, "PBEsol": -3.98}], "agreement": {"margin": 0.1, "all methods": {"on_each_member's_sign": {"agree": 2, "disagree": 0}, "on_each_pair's_order": {"agree": 1, "disagree": 0}}, "HSE06 against r²SCAN": {"on_each_member's_sign": {"agree": 2, "disagree": 0}, "on_each_pair's_order": {"agree": 1, "disagree": 0}, "mean_difference": 0.105, "mean_absolute_difference_as_percent_of_the_mean_size": 2.7, "mean_absolute_difference_in_changes_between_members_as_percent_of_their_mean_size": 10.7}, "PBEsol against r²SCAN": {"on_each_member's_sign": {"agree": 2, "disagree": 0}, "on_each_pair's_order": {"agree": 1, "disagree": 0}, "mean_difference": -0.005, "mean_absolute_difference_as_percent_of_the_mean_size": 0.1, "mean_absolute_difference_in_changes_between_members_as_percent_of_their_mean_size": 3.6}}}, {"quantity": "shift from the substrate's own line, of a surface atom that the species has changed, in eV", "methods_and_checks": ["Plane-wave PAW DFT in VASP 6.6.1, as the difference of total energies with and without a core hole, corrected on a surface for the hole's periodic images. Each functional takes the same structure, which r²SCAN+rVV10 in our DFT code relaxed, mostly from a learned potential's proposal. Each element's binding energies are tied to one measured line, so the functionals' agreement on their size shows little, and it's their changes between members that test them. The runs have a frozen core, and on our test molecules r²SCAN's 2p shifts of Al, Si, P and S were on average 6 to 7% larger than all-electron PySCF's, by up to 0.6 eV, and some metals' were off by as large a share or more. A small shift whose initial- and final-state parts nearly cancel can be off by a larger one. A member with unlike atoms of an element gives the sort that its note names. Unless the quantity names an element, that atom can be of another element from one member to the next, as the one that binds comes first. Outside metals each face has its own zero, its vacuum level, so a change of binding energy between faces includes that of their potentials, and spectra wouldn't show it as it stands. Members can differ in their site and coverage, and their own records have the known errors."], "members": [{"member": "bare monoclinic ZrO₂(-111)", "note": "3d5/2 of surface Zr bonded to 6 O, and to O of the species; its sort is unchecked against measurements", "r²SCAN": -0.06, "HSE06": -0.05, "PBEsol": -0.06}, {"member": "hydroxylated monoclinic ZrO₂(-111), with 4.5 bridging OH per nm²", "note": "3d5/2 of surface Zr bonded to 6 O, and to O of the species; the mean of 1 at -0.01 and 1 at 0.44 in r²SCAN; its sort is unchecked against measurements", "r²SCAN": 0.21, "HSE06": 0.25, "PBEsol": 0.2}], "agreement": {"margin": 0.1, "all methods": {"on_each_member's_sign": {"agree": 1, "disagree": 0, "too_close_to_tell": 1}, "on_each_pair's_order": {"agree": 1, "disagree": 0}}, "HSE06 against r²SCAN": {"on_each_member's_sign": {"agree": 1, "disagree": 0, "too_close_to_tell": 1}, "on_each_pair's_order": {"agree": 1, "disagree": 0}, "mean_difference": 0.025, "mean_absolute_difference_as_percent_of_the_mean_size": 18.5, "mean_absolute_difference_in_changes_between_members_as_percent_of_their_mean_size": 11.1}, "PBEsol against r²SCAN": {"on_each_member's_sign": {"agree": 1, "disagree": 0, "too_close_to_tell": 1}, "on_each_pair's_order": {"agree": 1, "disagree": 0}, "mean_difference": -0.005, "mean_absolute_difference_as_percent_of_the_mean_size": 3.7, "mean_absolute_difference_in_changes_between_members_as_percent_of_their_mean_size": 3.7}}}]}